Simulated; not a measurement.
{"formula": "C6H12MnN8O4", "space_group": "P-1", "property": "lattice thermal conductivity", "of": {"temperature_K": 300}, "method": {"name": "the phonons' Boltzmann equation with three-phonon, four-phonon and isotope scattering but none by spins, and wave-like tunnelling between branches, on forces from r²SCAN+rVV10", "program": "The DFT code, phono3py 4.13 and FourPhonon 1.3, with our own scripts for the force constants", "known_error": "In our tests near 300 K, some in PBEsol, crystals that were too anharmonic for this method or had imaginary modes came out at 0.3 to 4 times the measured value."}, "notes": ["The forces are those of the antiferromagnetic state that was calculated, at 0 K. Heat that the spins carry is left out, and so is their scattering of phonons. That scattering would lower the lattice's part, above all where the spins are disordered. In our test at 300 K, MnF₂, MnO and MnTe, and NiO and Fe₂O₃ with a U, came out at 0.7 to 1.4 times their measured conductivities, but Cr₂O₃ at 3.4 times.", "An element's sites are numbered in the order in which the structure lists them.", "Wavevectors q are in the reciprocal axes of the conventional cell.", "The remaining notes are on the crystal's structure and ground state.", "r²SCAN makes azides too stable beside N₂. So an azide can seem stable though the real one would release energy by giving off N₂.", "Without a U, the gap in r²SCAN+rVV10 of a compound with moments on an open d shell can be several times too narrow.", "r²SCAN+rVV10 can choose the wrong magnetic order, or give one to a crystal that really has none."], "caution": "Some of these results are doubtful; see the notes after them.", "values": {"conductivity_W_per_m_K": null}, "structure": {"cell": {"a": 5.418, "b": 8.188, "c": 7.5, "alpha": 62.84, "beta": 88.95, "gamma": 87.11}, "sites": [["Mn", "1a", 0, 0, 0], ["C", "2i", 0.1612, 0.5067, 0.3516], ["C", "2i", 0.212, 0.3966, 0.5508], ["C", "2i", 0.3227, 0.5142, 0.1875], ["O", "2i", 0.1075, 0.2774, 0.8844], ["O", "2i", 0.2807, 0.9152, 0.2263], ["N", "2i", 0.0543, 0.388, 0.697], ["N", "2i", 0.1647, 0.7962, 0.6227], ["N", "2i", 0.2099, 0.8784, 0.7086], ["N", "2i", 0.2562, 0.9608, 0.7983], ["H", "2i", 0.3828, 0.6537, 0.0966], ["H", "2i", 0.2322, 0.8823, 0.3655], ["H", "2i", 0.2205, 0.4749, 0.0896], ["H", "2i", 0.3778, 0.3088, 0.602], ["H", "2i", 0.4413, -0.0262, 0.2049], ["H", "2i", 0.4841, 0.421, 0.2489]], "relaxed_in": "r²SCAN+rVV10", "starting_structure": "a measured one from the Crystallography Open Database"}, "ground_state": {"method": "r²SCAN+rVV10", "program": "dft", "energy_above_hull_meV_per_atom": 356, "magnetic_order": "antiferromagnetic"}, "notes_on_the_results": {"notes": ["The conductivity isn't settled, since the calculation gives its phonons a mean width of 25.3% of their frequencies, counting none as over 100%, which is too wide for the method, whose limit is 8%. That width may be the method's error, since the crystal has stiff bonds, with phonons up to 3309 cm⁻¹, and where such bonds swing, as in a molecular ion, this method can overstate four-phonon scattering. Without four-phonon scattering, whose calculated rates are unsure once they are so high, the mean width would be 2.7%. The fitted force constants give no imaginary phonon.", "Much of the heat would pass by tunnelling between modes, which this method overestimates in a crystal of weakly bound layers, chains or molecules. The solution itself came to 1.71 W/(m K), as a mean over directions. That and the figures below may be far off, and count as no values. In our tests, crystals that were too anharmonic mostly came out at 0.4 to 0.9 times their measured conductivities, but CuI at 4 times. The force constants were fitted to the forces in 70 randomly displaced supercells, with Born charges found by perturbation theory with PBEsol+U, on the crystal as relaxed in that, with a U of 3.9 eV on Mn.", "By direction, the solution came to 1.68 W/(m K) along a, 1.69 along b and 1.78 along c, and its principal values are 1.49, 1.68 and 1.96. The lowest lies 38° from the normal to b and c. The lowest isn't settled, since much of it is tunnelling between modes, which this method overestimates across weakly bound layers or chains. The middle principal value, 1.68, may be too high, since 79% of it is tunnelling between modes, which this method overestimates across weakly bound chains or molecules.", "The heat capacity is 1.95 MJ/(m³ K). In displacements as large as classical thermal motion's, the cubic forces are 15% of the harmonic ones. The strongest bonds set that figure, which says little of a loosely held atom. Over all the modes, most of which carry little heat, the phonons' widths are on average 25.3% of their frequencies, and would be 2.7% without four-phonon scattering. Four-phonon collisions make 52% of the scattering of those that carry the heat.", "Half of the heat is carried by phonons below 39 cm⁻¹, and nine tenths below 131, in a spectrum that reaches 3309 and whose widest gap runs from 2197 to 3016. Half is carried by free paths of over 4.8 nm, in modes that hold 0.68% of the heat capacity. Half is carried by phonons that are faster than 2.2 km/s, and half by those that live longer than 2.2 ps. These medians follow whichever modes still carry the heat, so more scattering can raise them.", "By frequency, in steps of 25 cm⁻¹ from zero, the shares of the heat are 25, 42, 14, 6, 2, 2, 1, 2 and 1%, with 5% above 225. By branch, counted from the lowest at each wavevector, the first 6 carry 27, 34, 18, 3, 2 and 2%, and the other 87 together 14%.", "These are the 8 modes with the largest shares of the heat on this mesh of 175 wavevectors, each with its number of equivalent wavevectors, its frequency, speed and lifetime, and their joint share: branch 1 at q = (0, 1/5, 1/5), ×2, 17 cm⁻¹, 2.3 km/s, 10 ps, 4.9%; branch 2 at q = (0, 0, 1/5), ×2, 28 cm⁻¹, 2.6 km/s, 8.2 ps, 4.8%; branch 3 at q = (1/7, 0, 0), ×2, 36 cm⁻¹, 4.0 km/s, 3.3 ps, 4.3%; branch 2 at q = (0, 1/5, 0), ×2, 22 cm⁻¹, 3.3 km/s, 4.6 ps, 4.1%; branch 1 at q = (1/7, 0, 0), ×2, 17 cm⁻¹, 1.9 km/s, 12 ps, 3.4%; branch 1 at q = (0, 1/5, 0), ×2, 19 cm⁻¹, 2.1 km/s, 8.5 ps, 3.1%; branch 2 at q = (0, 1/5, 1/5), ×2, 22 cm⁻¹, 2.2 km/s, 6.7 ps, 2.9%; branch 3 at q = (0, 1/5, 1/5), ×2, 42 cm⁻¹, 3.7 km/s, 2.4 ps, 2.9%. The modes nearest Γ also stand for the longer waves that the mesh misses, so their shares, and those of the lowest frequencies, depend on the mesh. The four-phonon rates are sampled at random, so the lifetime and share of a mode that is scattered mostly that way can be far off.", "It would be 41% higher without four-phonon scattering, the same with one isotope of each element, and the same by relaxation times. Tunnelling between modes gives 80% of it, or 1.4 W/(m K), which is left out of the shares of the heat above. Our own correction for the longest sound waves, which phono3py's mesh samples poorly, gives 4% of the conductivity. In grains of 100 nm, whose walls scatter every phonon, it is 1.68 W/(m K), or 98% as much. That includes 1.4 W/(m K) of tunnelling, which was calculated again with the walls' scattering added to the modes' widths. Of the heat in those grains, tunnelling aside, half is carried below 42 cm⁻¹ and nine tenths below 137, and the lowest three branches carry 78%. Tunnelling isn't calculated again for the mean values without four-phonon scattering and with one isotope of each element, but is held at 1.4 W/(m K).", "By the fitted force constants, the lowest optical mode at Γ is 79 cm⁻¹, with 57% of its kinetic energy on N (25% on N2 and 19% on N4) and 33% on O (30% on O2); and the lowest mode of the waves that double the cell, at q = (0, 1/2, 1/2), is 33 cm⁻¹, with 25% of its kinetic energy on O (13% on O2 and 12% on O1), 25% on C, 23% on Mn and 23% on N (10% on N1). Under 40 cm⁻¹ the fit can be off by tens of cm⁻¹, and can hide a weak instability. A mode can be low because its atoms are heavy, so these shares needn't show which atom is held most loosely.", "At 300 K its phonons are strongly damped. Heat then also shifts their frequencies, which is left out, and can change the value by a third or more. The widths and the four-phonon share may be too high, and the conductivity too low, since the crystal has stiff bonds, with phonons up to 3309 cm⁻¹, and where such bonds swing, as in a molecular ion, this method can overstate four-phonon scattering. Hydrogen's zero-point motion is large, and its effect on the force constants is left out. In our test, r²SCAN gave LiH 1.5 times its measured conductivity, and NaH 3 times a pressed pellet's.", "In its harmonic spectrum, by frozen waves, a mode at Γ or on the zone's boundary is too soft, beside the calculation's noise, to be sure of its frequency or that it's real.", "The remaining notes are on the crystal's structure and ground state.", "The crystal's relaxation moved far from the starting structure.", "Its volume ends 5% smaller than in the measured structure from which it began. The calculation leaves out thermal and zero-point expansion."]}, "run_times": {"this_property": ["Drawing of randomly displaced supercells: 22 s on 4 vCPUs (AMD EPYC).", "r²SCAN+rVV10 single point, 74 runs (spin-polarised): from 23 s (186 atoms, 3 k-points) to 2.7 min (310 atoms, 2×2×2 k-mesh) on 16 vCPUs (AMD EPYC), summing to 74 min.", "PBEsol+U single point (62 atoms, 18 k-points, spin-polarised): 13 s on 16 vCPUs (AMD EPYC).", "PBEsol+U relaxation, 2 runs (62 atoms, spin-polarised): 56 s (18 k-points, 14 steps) and 59 s (80 k-points, 2 steps) on 16 vCPUs (AMD EPYC).", "PBEsol+U single point with band energies, 3 runs (62 atoms, 80 k-points, spin-polarised): from 34 s (bands at 30 k-points) to 68 s (bands at 72 k-points) on 16 vCPUs (AMD EPYC), summing to 2.8 min.", "PBEsol+U DFPT permittivity and Born charges with their ground state (62 atoms, 24 k-points, further k-points of its own for the field's response, spin-polarised): 2.0 min on 16 vCPUs (AMD EPYC).", "phono3py and FourPhonon, phonon Boltzmann transport with three-phonon scattering and randomly sampled four-phonon processes, after a fit of force constants to given forces (31 atoms, 175 three-phonon q-points): 29 min on 32 vCPUs (AMD EPYC).", "Together these used 37 vCPU-hours."]}}